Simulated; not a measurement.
{"material": "K(110) on HfSi(210) (FeB structure)", "family": "metal films on silicides and a germanide", "design": {"metal": "K(110)", "substrate": "HfSi(210)"}, "interface": "K(110) on HfSi(210) (FeB structure)", "metal_structure": "bcc", "model": "A clean film on a clean face, at 0 K. It is strained to a common cell with at least six of its atoms to a layer, and never to a smaller one or a multiple of that, even where the two lattices match, so it usually meets the face at many different sites. The work of adhesion is the work to part them, or twice the metal's surface energy if that is less. The contact angle follows from it by the Young–Dupré equation.", "method": "r²SCAN+rVV10 with PAW at 450 eV, in the DFT code. The learned potential PET-MAD searched for the face's reconstruction and the film's placing, and DFT relaxed the lowest that it found, with the ceramic's lower half held and the film's outer layers rigid. There is no dipole correction. The metal's surface energy is for the film's own strain, by r²SCAN+rVV10, with its own PAW datasets and a smooth cutoff centred on 300 eV. The crystal was strained in the plane as the film is, and its planes' spacing was relaxed. A slab of eight such planes, with one cell in the plane and so no room to reconstruct, was relaxed, and counted from that crystal. With no strain that method gives 0.14 J/m², against 0.13 at 450 eV in the DFT code. Each material's crystal, the ceramic's surface energy and an insulator's band edges were calculated once beforehand, and aren't among this design's timed runs. The crystals and edges are from the DFT code, and a surface energy whose method isn't given above is from the DFT code.", "check_against_measurements": {"summary": "No measurement of wetting was found for these crystals, so the values are unchecked. On insulating oxides and halides, the same method's changes were 0.73 J/m² off, against 0.84 for predicting none.", "properties": {}}, "caution": "Some of these results are doubtful; see the notes after them.", "work_of_adhesion_J_per_m2": 0.31, "work_to_part_J_per_m2": 0.88, "work_to_part_before_sides_relax_J_per_m2": 0.94, "work_to_part_by_PET_MAD_J_per_m2": 0.7, "given_back_as_sides_relax_J_per_m2": {"film": 0.05, "ceramic": 0.01}, "contact_angle_degrees": 0, "metal_surface_energy_J_per_m2": 0.15, "ceramic_surface_energy_mean_of_both_faces_J_per_m2": 1.83, "first_layer_above_highest_ceramic_atom_angstrom": 2.6, "first_layer_to_nearest_ceramic_atom": {"K–Si": {"least_angstrom": 3.3, "mean_angstrom": 3.39, "film_atoms": 6, "film_atoms_near_the_least": 6, "near_means_within_angstrom": 0.35}, "K–Hf": {"least_angstrom": 3.51, "mean_angstrom": 3.69, "film_atoms": 6, "film_atoms_near_the_least": 6, "near_means_within_angstrom": 0.35}}, "in_the_top_angstrom_of_a_cell_of_the_bare_face": "4 Si and 4 Hf", "area_angstrom2": 106.2, "film_principal_strains": [-0.0163, -0.095], "angle_as_laid_between_film_shortest_in_plane_bond_and_face_shortest_repeat_degrees": 52.5, "k_mesh": [5, 2, 1], "crystals": ["HfSi is indexed in Pnma, with a = 6.851 Å, b = 3.763 Å, c = 5.215 Å, as DFT relaxed it. It started from the Crystallography Open Database's entry 1538648, which PET-MAD relaxed first."], "structure_relaxed_by_PET_MAD": {"cell_angstrom": [[0.0, 5.215, 0.0], [-20.356, 0.0, 0.0], [0.0, 0.0, 33.893]], "elements": ["Si", "Si", "Si", "Si", "Hf", "Hf", "Hf", "Hf", "Hf", "Hf", "Hf", "Hf", "Si", "Si", "Si", "Si", "Si", "Si", "Si", "Si", "Hf", "Hf", "Hf", "Hf", "Hf", "Hf", "Hf", "Hf", "Si", "Si", "Si", "Si", "Si", "Si", "Si", "Si", "Hf", "Hf", "Hf", "Hf", "Hf", "Hf", "Hf", "Hf", "Si", "Si", "Si", "Si", "Si", "Si", "Si", "Si", "Hf", "Hf", "Hf", "Hf", "Hf", "Hf", "Hf", "Hf", "Si", "Si", "Si", "Si", "K", "K", "K", "K", "K", "K", "K", "K", "K", "K", "K", "K", "K", "K", "K", "K", "K", "K", "K", "K", "K", "K", "K", "K"], "positions_angstrom": [[-3.288, 1.847, 5.501], [-13.466, 1.847, 5.501], [-8.377, 0.76, 5.5], [-18.555, 0.76, 5.5], [-0.654, 1.968, 5.914], [-10.832, 1.968, 5.914], [-5.743, 0.638, 5.914], [-15.921, 0.638, 5.914], [-2.696, 4.55, 6.354], [-12.874, 4.55, 6.354], [-7.785, 3.272, 6.354], [-17.963, 3.272, 6.354], [-5.093, 3.299, 6.201], [-15.271, 3.299, 6.201], [-10.182, 4.522, 6.202], [-0.004, 4.522, 6.202], [-6.068, 1.926, 8.158], [-16.246, 1.926, 8.158], [-0.979, 0.681, 8.158], [-11.157, 0.681, 8.158], [-8.472, 0.647, 8.307], [-18.65, 0.647, 8.307], [-3.383, 1.96, 8.307], [-13.561, 1.96, 8.307], [-5.453, 4.559, 8.819], [-15.63, 4.559, 8.819], [-0.364, 3.264, 8.819], [-10.542, 3.264, 8.819], [-7.851, 3.334, 8.979], [-18.029, 3.334, 8.979], [-2.762, 4.489, 8.979], [-12.94, 4.489, 8.979], [-8.793, 1.874, 10.655], [-18.966, 1.874, 10.659], [-3.703, 0.728, 10.665], [-13.884, 0.741, 10.643], [-1.012, 0.631, 10.863], [-11.196, 0.64, 10.869], [-6.104, 1.963, 10.873], [-16.281, 1.977, 10.874], [-8.151, 4.564, 11.403], [-18.323, 4.572, 11.408], [-3.056, 3.249, 11.404], [-13.239, 3.263, 11.397], [-0.366, 3.281, 11.492], [-10.55, 3.285, 11.5], [-5.46, 4.537, 11.505], [-15.638, 4.555, 11.499], [-1.307, 1.9, 13.407], [-11.497, 1.935, 13.436], [-6.407, 0.666, 13.478], [-16.573, 0.713, 13.509], [-3.708, 0.645, 13.326], [-13.881, 0.678, 13.274], [-8.799, 1.928, 13.302], [-18.962, 1.961, 13.31], [-0.652, 4.566, 13.75], [-10.843, 4.615, 13.752], [-5.754, 3.21, 13.756], [-15.928, 3.251, 13.756], [-3.098, 3.35, 14.238], [-13.296, 3.39, 14.236], [-8.217, 4.409, 14.252], [-18.381, 4.488, 14.263], [-11.157, 2.64, 16.828], [-7.555, 6.452, 16.811], [-18.012, 2.436, 16.924], [-14.675, 5.517, 16.703], [-24.876, 4.052, 17.199], [-21.755, 6.554, 16.709], [-11.192, 5.743, 20.763], [-7.798, 3.37, 20.755], [-17.973, 5.731, 20.866], [-14.587, 3.11, 20.602], [-24.743, 6.083, 20.979], [-21.351, 3.405, 20.642], [-11.195, 3.242, 24.644], [-7.803, 5.85, 24.644], [-17.981, 3.242, 24.644], [-14.588, 5.85, 24.644], [-24.766, 3.242, 24.644], [-21.373, 5.85, 24.644], [-11.195, 5.85, 28.393], [-7.803, 3.242, 28.393], [-17.981, 5.85, 28.393], [-14.588, 3.242, 28.393], [-24.766, 5.85, 28.393], [-21.373, 3.242, 28.393]]}, "structure_relaxed_by_DFT": {"cell_angstrom": [[0.0, 5.215, 0.0], [-20.356, 0.0, 0.0], [0.0, 0.0, 33.893]], "elements": ["Si", "Si", "Si", "Si", "Hf", "Hf", "Hf", "Hf", "Hf", "Hf", "Hf", "Hf", "Si", "Si", "Si", "Si", "Si", "Si", "Si", "Si", "Hf", "Hf", "Hf", "Hf", "Hf", "Hf", "Hf", "Hf", "Si", "Si", "Si", "Si", "Si", "Si", "Si", "Si", "Hf", "Hf", "Hf", "Hf", "Hf", "Hf", "Hf", "Hf", "Si", "Si", "Si", "Si", "Si", "Si", "Si", "Si", "Hf", "Hf", "Hf", "Hf", "Hf", "Hf", "Hf", "Hf", "Si", "Si", "Si", "Si", "K", "K", "K", "K", "K", "K", "K", "K", "K", "K", "K", "K", "K", "K", "K", "K", "K", "K", "K", "K", "K", "K", "K", "K"], "positions_angstrom": [[-3.288, 1.847, 5.501], [-13.466, 1.847, 5.501], [-8.377, 0.76, 5.5], [-18.555, 0.76, 5.5], [-0.654, 1.968, 5.914], [-10.832, 1.968, 5.914], [-5.743, 0.638, 5.914], [-15.921, 0.638, 5.914], [-2.696, 4.55, 6.354], [-12.874, 4.55, 6.354], [-7.785, 3.272, 6.354], [-17.963, 3.272, 6.354], [-5.093, 3.299, 6.201], [-15.271, 3.299, 6.201], [-10.182, 4.522, 6.202], [-0.004, 4.522, 6.202], [-6.068, 1.926, 8.158], [-16.246, 1.926, 8.158], [-0.979, 0.681, 8.158], [-11.157, 0.681, 8.158], [-8.472, 0.647, 8.307], [-18.65, 0.647, 8.307], [-3.383, 1.96, 8.307], [-13.561, 1.96, 8.307], [-5.453, 4.559, 8.819], [-15.63, 4.559, 8.819], [-0.364, 3.264, 8.819], [-10.542, 3.264, 8.819], [-7.851, 3.334, 8.979], [-18.029, 3.334, 8.979], [-2.762, 4.489, 8.979], [-12.94, 4.489, 8.979], [-8.836, 1.873, 10.647], [-19.01, 1.873, 10.651], [-3.746, 0.726, 10.66], [-13.927, 0.738, 10.639], [-1.056, 0.643, 10.87], [-11.238, 0.652, 10.871], [-6.148, 1.951, 10.878], [-16.326, 1.965, 10.879], [-8.209, 4.562, 11.368], [-18.383, 4.569, 11.375], [-3.116, 3.25, 11.367], [-13.299, 3.263, 11.364], [-0.427, 3.284, 11.496], [-10.611, 3.289, 11.5], [-5.52, 4.528, 11.505], [-15.698, 4.548, 11.499], [-1.398, 1.895, 13.39], [-11.584, 1.934, 13.413], [-6.499, 0.67, 13.44], [-16.657, 0.708, 13.464], [-3.81, 0.661, 13.31], [-13.978, 0.695, 13.259], [-8.903, 1.912, 13.277], [-19.066, 1.937, 13.288], [-0.732, 4.552, 13.749], [-10.926, 4.6, 13.739], [-5.838, 3.228, 13.742], [-16.005, 3.26, 13.74], [-3.192, 3.363, 14.182], [-13.384, 3.399, 14.193], [-8.307, 4.395, 14.198], [-18.461, 4.462, 14.22], [-11.221, 2.574, 16.76], [-7.575, 6.431, 16.732], [-18.108, 2.38, 16.881], [-14.704, 5.516, 16.673], [-24.822, 4.086, 17.188], [-21.798, 6.688, 16.659], [-11.197, 5.734, 20.752], [-7.795, 3.354, 20.74], [-17.975, 5.765, 20.885], [-14.608, 3.146, 20.631], [-24.748, 6.078, 21.004], [-21.359, 3.438, 20.647], [-11.195, 3.245, 24.647], [-7.802, 5.853, 24.647], [-17.98, 3.245, 24.647], [-14.588, 5.853, 24.647], [-24.766, 3.245, 24.647], [-21.373, 5.853, 24.647], [-11.195, 5.853, 28.395], [-7.802, 3.245, 28.395], [-17.98, 5.853, 28.395], [-14.588, 3.245, 28.395], [-24.766, 5.853, 28.395], [-21.373, 3.245, 28.395]]}, "work_of_adhesion_is_capped": "The calculated work to part is larger than the metal's own work of cohesion, so the work of adhesion is the latter. The work to part is the interface's, and a margin of under about 0.1 J/m² doesn't settle which would break first.", "notes_on_the_results": {"warnings": ["The first layer's atoms have moved sideways against one another by 0.7 Å in rms, so that layer has turned or rearranged under the rest of the film, and the results are for that structure. In PET-MAD this placing takes 0.70 J/m² to part, against a median of 0.69 for all 16.", "To fit the cell, the film's area is reduced by over 5%, and it's strained by over 7% in one direction, far more than a thick film would hold. The metal's surface energy is that strained film's. The comparison with measurements used unstrained ones, so it doesn't test this one.", "The work to part, the contact angle and any cap on the work of adhesion are the strained film's too. A thick film or a drop would shed the strain, and its values would need a less strained cell."]}, "run_times": ["search of a film's placings with PET-MAD (88 atoms): 69 s on 16 vCPUs (AMD EPYC).", "r²SCAN+rVV10 relaxation of a slab, 5 runs (24 to 88 atoms): 13 to 293 s each on 16 vCPUs (AMD EPYC, Intel Xeon).", "r²SCAN+rVV10 relaxation of a metal's crystal and slab, 2 runs (8 atoms): 7 to 31 s each on 16 vCPUs (AMD EPYC, Intel Xeon)."]}